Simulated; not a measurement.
{"formula": "BiIn2S4", "space_group": "Imma", "property": "surface energy and work function", "of": {"face": "(1 1 0)", "terminations": ["half a plane of In, with S at 1.28 Å beneath it as cut", "half a plane of In, with S at 1.28 Å beneath it as cut"]}, "method": {"name": "r²SCAN+rVV10 on a slab", "program": "dft", "known_error": "In our r²SCAN tests, work functions were 0.2 eV too low on average and up to 0.7 (37 faces of 16 crystals), and five elements' mean surface energies within 21% of measurement; compounds' are untested."}, "notes": ["The surface stress is rough: in our test on one face of a metal, it went from 0.8 to 1.9 N/m with the mesh and the thickness.", "The cut leaves half of one plane on each side, and a face that ends in a whole plane can have very different values.", "The cut breaks 6.3 In–S (2.56 to 2.69 Å) and 3.1 Bi–S (2.82 Å) bonds per nm², for the two new faces together.", "The slab's two sides end in the same planes, but their atoms may lie differently, so its energy and stress are their means, and any pair of numbers has one for each.", "The slab is bare and stoichiometric. A learned potential (PET-OMat) chose its cut and starting positions, from which r²SCAN+rVV10 relaxed it, with its middle held. A reconstruction may have been missed, and no other thickness was tried.", "The values leave out spin–orbit coupling.", "The remaining notes are on the crystal's structure and ground state.", "Another structure of this formula, one built by analogy with a form of BiGa₂S₄, in space group P4/nnc, lies 79 meV per atom below the crystal."], "caution": "Some of these results are doubtful; see the notes after them.", "values": {"mean_surface_energy_J_per_m2": 0.36, "work_function_eV": [4.44, 4.12], "mean_tensile_surface_stress_averaged_over_directions_N_per_m": 0.8, "outer_atoms_move_out_from_slab_middle_A": [{"In": -0.43}, {"In": -0.19}]}, "structure": {"cell": {"a": 7.875, "b": 8.095, "c": 11.25}, "sites": [["Bi", "4a", 0, 0, 0], ["In", "4c", 0.25, 0.25, 0.25], ["In", "4e", 0, 0.25, 0.6342], ["S", "8h", 0, 0.024, 0.2501], ["S", "8i", 0.2487, 0.25, 0.0102]], "relaxed_in": "r²SCAN+rVV10", "starting_structure": "a calculated one from the Alexandria database", "slab": {"atoms": 56, "thickness_A": 11.3, "surface_cell": {"a": 7.97, "b": 15.94, "gamma": 90.2}}}, "ground_state": {"method": "r²SCAN+rVV10", "program": "dft", "energy_above_hull_meV_per_atom": 120, "magnetic_order": "none"}, "notes_on_the_results": {"notes": ["Relaxing moves In atoms by up to 1.6 Å, so the values are of a face that has rearranged, and may no longer end as it was cut.", "The atoms of so soft a crystal can stay where the learned potential left them, with forces under the limit, so the outer atoms' moves are unsure.", "Another cut of this face gives 0.35 J/m², as the mean of its two sides.", "Another cut of this face gives 0.4 J/m², as the mean of its two sides.", "The remaining notes are on the crystal's structure and ground state.", "Spin–orbit coupling takes the ground state's density of states at the Fermi level from 0.25 to 0.30 per eV per atom."]}, "run_times": {"this_property": ["The learned potential PET-OMat, first guess at the structure, which DFT may not use (14 atoms): 8 s on 4 vCPUs (Intel Xeon).", "The learned potential PET-OMat, screening and relaxations of candidate slabs, 3 runs (at most 112 atoms): from 71 s (1 face) to 13 min (12 faces) on 16 vCPUs, summing to 16 min.", "r²SCAN+rVV10 relaxation in a fixed cell, 2 runs (cell with vacuum, 6 steps): 5 s (28 atoms, 25 k-points) and 6 s (56 atoms, 15 k-points) on one H100 GPU.", "r²SCAN+rVV10 single point, 2 runs: 93 s (14 atoms, 490 k-points) and 15 min (28 atoms, 49 k-points, cell with vacuum) on 4 vCPUs.", "r²SCAN+rVV10 single point, 2 runs: 12 s (14 atoms, 539 k-points) and 52 s (28 atoms, 308 k-points) on 16 vCPUs (AMD EPYC).", "r²SCAN+rVV10 single point, 2 runs: 5 s (56 atoms, 28 k-points, cell with vacuum) and 6 s (28 atoms, 336 k-points) on one H100 GPU.", "r²SCAN+rVV10 single point with band energies, 2 runs (56 atoms, 28 k-points, bands at 17 k-points, cell with vacuum): 3.6 min each on 16 vCPUs (Intel Xeon).", "r²SCAN+rVV10 relaxation in a fixed cell, 5 runs (cell with vacuum): from 63 s (28 atoms, 25 k-points, 7 steps) to 5.1 min (56 atoms, 15 k-points, 12 steps) on 16 vCPUs (Intel Xeon), summing to 16 min.", "r²SCAN+rVV10 single point, 7 runs: from 40 s (14 atoms, 588 k-points) to 4.0 min (56 atoms, 28 k-points, cell with vacuum) on 16 vCPUs (Intel Xeon), summing to 12 min.", "Together these used 15 vCPU-hours and 22 s of an H100.", "These runs were for 7 cuts of its faces together."]}}